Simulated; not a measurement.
{"formula": "Y3AgC", "space_group": "Pnma", "property": "orbital make-up of the electronic states", "method": {"name": "r²SCAN, with Löwdin's projections of the states", "program": "our DFT code", "known_error": "In our tests on 61 crystals, our DFT code and VASP agreed within 0.05 eV on a centre and 1 point on a share nine times in ten, but another choice of orbitals often changes a share by 10 to 60% of itself, and typically moves a centre by 0.1 eV, or by 0.3 for an early metal's d and 0.7 for a metal's p."}, "notes": ["Our DFT code projects the states on free atoms' orbitals, made orthogonal by Löwdin's method, and our own script averages over energy, so counts and shares are approximate.", "A shell's centre is the mean energy of the middle 80% of its filled states, over all its element's atoms, and its marks are the means around their 10% and 90% points. Its count includes its share of the bonds, so a formally empty shell has one too.", "Energies are from the Fermi level, and states are counted down to −12 eV, or −17 for Y 4d and C 2p. A shell may have gaps between its marks, so its centre is a mean and needn't be a level. Weight in a distant band can pull a mark far out, and the centre too.", "Densities of states are of both spins, and are converged to about 5%, except beside narrow peaks and in dips. Those at the Fermi level are averaged over about 0.1 eV, so beside a steep edge they take in its tail.", "The rest of the states lies in shells that aren't named, such as most elements' outer s, or in no orbital, as between the atoms. Most metals' empty p shells aren't projected on, so their neighbours' counts and shares take in part of that weight.", "The d shell of Y is wide enough to take in part of the neighbours' states, so its weight in the filled states and at the Fermi level can be too high.", "The remaining notes are on the crystal's structure and ground state.", "r²SCAN can give a metal moments that are too large, or that the real one lacks, and can choose the wrong order."], "structure": {"cell": {"a": 9.033, "b": 3.681, "c": 14.052}, "sites": [["Y", "4c", 0.0031, 0.25, 0.1015], ["Y", "4c", 0.1849, 0.25, 0.5261], ["Y", "4c", 0.3014, 0.25, 0.8095], ["Ag", "4c", 0.4148, 0.25, 0.1848], ["C", "4c", 0.1643, 0.25, 0.9564]], "relaxed_in": "r²SCAN", "starting_structure": "a calculated one from the Alexandria database"}, "values": {"filled_shells": {"Y 4d": {"electrons_per_atom": 1.9, "centre_eV": -1.74, "lower_mark_eV": null, "upper_mark_eV": -0.2}, "Ag 4d": {"electrons_per_atom": 9.7, "centre_eV": -5.15, "lower_mark_eV": -5.3, "upper_mark_eV": -4.9}, "C 2p": {"electrons_per_atom": 3.4, "centre_eV": -2.03, "lower_mark_eV": -3.1, "upper_mark_eV": -1.1}}, "states_at_the_fermi_level_per_eV_per_atom": 0.6, "mean_states_per_eV_per_atom_in_ranges_from_the_fermi_level": {"−1.5 to 0 eV": 0.53, "−0.3 to 0 eV": 0.77, "0 to 0.3 eV": 0.69, "0 to 1.5 eV": 0.7}, "shares_at_the_fermi_level_percent": {"Y 4d": 73, "C 2p": 5, "Ag 4d": 1, "the rest": 21}, "states_at_the_fermi_level_per_eV_per_atom_of_its_element": {"Y 4d": 0.73, "Ag 4d": 0.034, "C 2p": 0.15}}, "ground_state": {"method": "r²SCAN", "program": "our DFT code", "energy_above_hull_meV_per_atom": 29, "magnetic_order": "ferromagnetic", "kind_of_order_is_decided_in_this_method": false}, "notes_on_the_results": {"notes": ["Part of Y 4d lies far down, among the s bands, which pull its lower mark down to −5.9 eV, so that isn't given as a value.", "Within 1.5 eV of the Fermi level the density of states, per eV and atom and averaged over about 0.1 eV, is highest (0.87) at −0.55 eV. Within 1.5 eV of the Fermi level it is lowest (0.14) at −1.40 eV."]}, "run_times": {"this_property": ["Our DFT code, r²SCAN single point with density of states (20 atoms, 120 k-points, 720-point k-mesh for the density of states, spin-polarised): 3.0 min on 16 vCPUs (AMD EPYC)."]}}